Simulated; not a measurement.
{"formula": "Ag2MgF4", "space_group": "Cmmm", "property": "phonon spectrum", "method": {"name": "harmonic phonons by finite displacements in r²SCAN", "program": "Our DFT code for the forces and phonopy 4.13 for the interpolation, with our own scripts for the force constants and sums", "known_error": "In our tests of r²SCAN, 11 of 136 crystals with a measured structure had an imaginary mode, and in 7 crystals whose lowest mode was at 20i to 73i cm⁻¹, VASP's lay within 9 cm⁻¹ of it."}, "notes": ["The LO–TO splitting is from Born charges and ε∞ found by perturbation theory in our DFT code with r²SCAN.", "The optical frequencies at Γ are without the shift of the longitudinal modes.", "The zone's boundary is listed only where a wave doubles the cell.", "A negative frequency is an imaginary one.", "Wavevectors q are in the reciprocal axes of the conventional cell. After ≡ comes the shortest equivalent one.", "The remaining notes are on the crystal's structure and ground state.", "r²SCAN puts Cu's and Ag's filled d levels too high, so such a compound's gap is typically 1 to 2 eV too narrow, and can close."], "caution": "Some of these results are doubtful; see the notes after them.", "values": {"has_imaginary_modes": null, "highest_frequency_cm-1": 517, "optical_frequencies_at_gamma_cm-1": [45, 54, 78, 88, 132, 149, 160, 179, 202, 260, 263, 298, 316, 353, 392, 400, 424, 455], "highest_longitudinal_frequency_at_gamma_cm-1": 517, "frequencies_at_zone_boundary_cm-1": {"q = (1, 0, 0) ≡ (0, 1, 0)": [-8, 43, 54, 63, 79, 92, 129, 153, 155, 175, 184, 186, 263, 299, 300, 318, 333, 394, 400, 451, 501], "q = (1/2, 1/2, 0)": [29, 31, 48, 52, 60, 81, 124, 138, 164, 169, 171, 189, 263, 272, 306, 333, 353, 393, 400, 433, 499], "q = (1, 0, 1/2)": [29, 35, 49, 88, 104, 105, 132, 170, 193, 194, 244, 245, 251, 266, 271, 326, 346, 377, 378, 442, 469], "q = (0, 0, 1/2)": [34, 44, 58, 107, 108, 121, 138, 185, 188, 227, 234, 251, 252, 252, 278, 312, 342, 376, 378, 439, 473], "q = (1/2, 1/2, 1/2)": [40, 40, 61, 82, 103, 114, 162, 175, 192, 217, 230, 248, 253, 253, 275, 320, 344, 376, 378, 441, 470]}, "dispersion_cm-1": {"(ζ, 0, 0)": {"ζ = 0": [0, 0, 0, 46, 54, 78, 88, 132, 149, 167, 179, 202, 263, 298, 309, 316, 353, 392, 400, 455, 480], "ζ = 1/4*": [15, 23, 42, 52, 55, 74, 87, 140, 155, 166, 176, 198, 263, 299, 309, 312, 352, 392, 400, 460, 476], "ζ = 1/2*": [29, 40, 48, 62, 68, 83, 88, 158, 163, 167, 169, 188, 263, 304, 304, 307, 348, 393, 400, 466, 473], "ζ = 3/4*": [25, 43, 44, 74, 74, 83, 117, 157, 158, 176, 179, 181, 263, 300, 301, 313, 339, 393, 400, 456, 491], "ζ = 1": [-8, 43, 54, 63, 79, 92, 129, 153, 155, 175, 184, 186, 263, 299, 300, 318, 333, 394, 400, 451, 501]}, "(0, ζ, 0)": {"ζ = 0": [0, 0, 0, 45, 54, 84, 88, 132, 149, 160, 202, 209, 260, 263, 298, 344, 353, 392, 400, 424, 517], "ζ = 1/4*": [13, 17, 36, 48, 54, 84, 88, 142, 152, 156, 201, 204, 261, 263, 302, 343, 348, 392, 400, 428, 513], "ζ = 1/2*": [17, 26, 55, 63, 64, 76, 102, 147, 159, 163, 192, 197, 263, 266, 310, 336, 340, 393, 400, 437, 507], "ζ = 3/4*": [7, 37, 54, 67, 75, 83, 128, 136, 169, 175, 179, 191, 263, 280, 316, 319, 336, 393, 400, 447, 502], "ζ = 1": [-8, 43, 54, 63, 79, 92, 129, 153, 155, 175, 184, 186, 263, 299, 300, 318, 333, 394, 400, 451, 501]}, "(0, 0, ζ)": {"ζ = 0": [0, 0, 0, 45, 54, 78, 105, 132, 149, 160, 179, 251, 260, 263, 298, 316, 353, 392, 424, 455, 462], "ζ = 1/8*": [18, 22, 48, 52, 54, 77, 142, 145, 151, 161, 192, 248, 255, 279, 297, 312, 342, 389, 411, 453, 466], "ζ = 1/4*": [33, 40, 55, 67, 83, 84, 151, 164, 167, 213, 213, 225, 264, 299, 302, 306, 315, 383, 383, 448, 474], "ζ = 3/8*": [39, 41, 57, 97, 101, 101, 160, 161, 199, 210, 213, 244, 275, 280, 285, 308, 327, 373, 378, 441, 475], "ζ = 1/2": [34, 44, 58, 107, 108, 121, 138, 185, 188, 227, 234, 251, 252, 252, 278, 312, 342, 376, 378, 439, 473]}}, "density_of_states": {"bin_width_cm-1": 40, "percent_of_modes": [6, 14, 9, 8, 10, 8, 10, 10, 6, 8, 3, 7, 1], "percent_imaginary": "<0.1"}, "mean_frequency_cm-1": null, "zero_point_energy_meV_per_atom": null, "vibrational_entropy_J_per_K_mol_atoms": null, "isochoric_heat_capacity_J_per_K_mol_atoms": null}, "structure": {"cell": {"a": 7.576, "b": 9.608, "c": 3.04}, "sites": [["Ag", "4e", 0.25, 0.25, 0], ["Mg", "2c", 0.5, 0, 0.5], ["F", "4g", 0.3277, 0, 0], ["F", "4j", 0, 0.2948, 0.5]], "relaxed_in": "r²SCAN", "starting_structure": "a calculated one, made by putting other elements into a structure from the Materials Project or the Crystallography Open Database and relaxing it with the learned potential PET-OMat"}, "ground_state": {"method": "r²SCAN", "program": "our DFT code", "energy_above_hull_meV_per_atom": 67, "magnetic_order": "none"}, "notes_on_the_results": {"notes": ["The force constants are from frozen waves at 8 distinct wavevectors, on a superlattice that is at least 12 Å across. One more wave was calculated, where the interpolation was imaginary.", "It isn't settled whether any mode is imaginary. The lowest calculated mode is 8i cm⁻¹ at the zone-boundary point q = (1, 0, 0) ≡ (0, 1, 0). That mode's stiffness is within the calculation's noise of zero. It has 94% of its kinetic energy on Ag. Ag moves furthest.", "The sums over the modes don't count as values, since they need every mode to be real, which is in doubt. With every imaginary mode taken as a real one of the same size, the sums over the zone give a mean frequency of 222 cm⁻¹, a zero-point energy of 41.3 meV per atom, and at 298 K an entropy of 31.0 and a heat capacity of 22.1 J/(K·mol of atoms). The lowest gap in the spectrum runs from 353 to 372 cm⁻¹.", "The dispersion's lines are in the reciprocal axes of the conventional cell, and run from Γ up to the wave that doubles the primitive cell. A point with * is interpolated, which is least sure for the lowest branches, and can make a real mode imaginary. At ζ = 0 the longitudinal modes have their shift for that direction. Here the interpolation may well make the lowest modes too soft.", "The remaining notes are on the crystal's structure and ground state.", "Another structure of this formula, one from Alexandria in space group I4/mmm, lies 30 meV per atom below the crystal."]}, "run_times": {"this_property": ["Our DFT code, r²SCAN single point, 11 runs (7 atoms, 256 k-points): 11 to 24 s each on 4 vCPUs (AMD EPYC), summing to 3.6 min.", "Our DFT code, r²SCAN single point, 43 runs: from 12 s (14 atoms, 128 k-points) to 90 s (56 atoms, 32 k-points) on 16 vCPUs (AMD EPYC), summing to 17 min.", "Our DFT code, r²SCAN DFPT permittivity and Born charges with their ground state (7 atoms, 144 k-points, further k-points of its own for the field's response): 19 s on 16 vCPUs (AMD EPYC).", "phonopy, phonon spectrum and thermal properties from given force constants (7 atoms): 2 s on 4 vCPUs (Intel Xeon).", "phonopy, phonon density of states from given force constants (7 atoms): 2 s on 4 vCPUs (Intel Xeon).", "phonopy, phonon dispersion from given force constants (7 atoms): 1 s on 4 vCPUs (Intel Xeon).", "Together these used 5.0 vCPU-hours."]}}